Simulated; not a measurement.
{"series": "Knocking atoms off bare Ru(10-10), then modified (added O: 1 in the cell, or 1.1 per nm²), along the normal", "what_changes": "the kicked atoms", "about": "These values are gathered from the members' own records, and the series may have further members that aren't given here. A pair of members is compared in the methods that have both. The methods disagree on it if two put it in opposite orders, each by more than any stated margin, and it's otherwise too close to tell if one is within that margin. Signs are counted likewise. A percentage is null where the mean size is within the margin. Agreement between methods doesn't show that they're right.", "quantities": [{"quantity": "the frozen removal energy, in eV", "methods_and_checks": ["In VASP, on few k-points. The energy to take the kicked atoms far away with every atom frozen, theirs and the slab's, as single points on the r²SCAN structure. The slab and the free atoms are each neutral, and each the lowest that a few starting spins led to. The other methods start from r²SCAN's electronic states, and only rVV10 has long-range dispersion. Nothing relaxes, so it's more than a desorption energy. It can't be measured."], "members": [{"member": "O from atom 64, with 3 bonds to Ru", "note": "Its own record lists doubts.", "r²SCAN": 5.69, "r²SCAN+rVV10": 5.8, "PBEsol": 6.43, "RPBE": 5.33}, {"member": "Ru from atom 56, with 9 bonds to O and Ru", "note": "Its own record lists doubts.", "r²SCAN": 8.03, "r²SCAN+rVV10": 8.44, "PBEsol": 9.69, "RPBE": 7.34}, {"member": "RuO from atom 56, with 10 bonds to Ru", "note": "Its own record lists doubts.", "r²SCAN": 9.21, "r²SCAN+rVV10": 9.7, "PBEsol": 10.56, "RPBE": 7.98}], "agreement": {"margin": 0.1, "all methods": {"on_each_member's_sign": {"agree": 3, "disagree": 0}, "on_each_pair's_order": {"agree": 3, "disagree": 0}}, "r²SCAN+rVV10 against r²SCAN": {"on_each_member's_sign": {"agree": 3, "disagree": 0}, "on_each_pair's_order": {"agree": 3, "disagree": 0}, "mean_difference": 0.337, "mean_absolute_difference_as_percent_of_the_mean_size": 4.4, "mean_absolute_difference_in_changes_between_members_as_percent_of_their_mean_size": 10.8}, "PBEsol against r²SCAN": {"on_each_member's_sign": {"agree": 3, "disagree": 0}, "on_each_pair's_order": {"agree": 3, "disagree": 0}, "mean_difference": 1.25, "mean_absolute_difference_as_percent_of_the_mean_size": 16.4, "mean_absolute_difference_in_changes_between_members_as_percent_of_their_mean_size": 26.1}, "RPBE against r²SCAN": {"on_each_member's_sign": {"agree": 3, "disagree": 0}, "on_each_pair's_order": {"agree": 3, "disagree": 0}, "mean_difference": -0.76, "mean_absolute_difference_as_percent_of_the_mean_size": 9.9, "mean_absolute_difference_in_changes_between_members_as_percent_of_their_mean_size": 24.7}}}]}